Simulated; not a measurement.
{"material": "BeO with Zn on 8.33% of the cation sites, stress-free", "series": ["BeO with n Zn on cation sites, in a cell of 48 formula units, stress-free: the number n changes"], "method": "Plane-wave PAW DFT in our DFT code, with static nuclei, in a neutral periodic cell of 48 formula units, Be44Zn4O48. Structures were searched with the learned potential PET-MAD, which also proposed the steps, and relaxed on r²SCAN+rVV10's forces at the k-point (¼, ¼, ¼). Values in r²SCAN, PBEsol and LDA are each relaxed again in that functional, on its own lattice, and HSE06's are single points on the r²SCAN+rVV10 structures. Energies, gaps and charges are taken on four k-points that include Γ, after a search for lower electronic states, which also tries spin in the main method, and in the others if the gap is narrow. A gap is between the last filled and the first empty level there, a defect's included. The smooth cutoff is centred at 570 eV, or 510 eV in HSE06. The cell's size and c/a are free, and it keeps its hexagonal or cubic shape. The cations are in one fixed quasi-random arrangement. Coordinations are Hoppe's effective ones, with their weighted bond lengths. The layered structure is the wurtzite's own cell, relaxed with each column's mean buckling held at zero, so it needn't be a minimum. Rock salt and zinc blende have a quasi-random arrangement of their own. Two cells' levels are lined up by the mean electrostatic potential at their O atoms. There is no vibrational, surface or interface energy.", "known_errors": ["The checks against measurements give mean differences, for r²SCAN+rVV10 unless another method is named. Our marks were set beforehand. A value's is in brackets, and changes between compositions or stresses have to be within 50% of their size, with 80% going the right way.", "The lattice constant a, against AlScN and GaScN films: 0.8% off on 13 values (mark 1%); the changes are 31% off; 9 of 9 go the right way. This met our marks.", "The ratio c/a, against AlScN, AlBN, GaScN and ZnMgO films: 0.9% off on 20 values (mark 1.5%); the changes are 33% off; 12 of 12 go the right way. This met our marks.", "The HSE06 gap, against AlScN, AlBN, AlYN and ZnMgO films: 12% off on 13 values (mark 10%); the changes are 39% off; 7 of 8 go the right way. This missed our marks.", "The dopant's share past which rock salt is lower than wurtzite, against where it first appears in films: 33% off on 4 values (mark 25%). This missed our marks. It's 49% against 35 to 40% in AlScN, 37% against 58% in ZnMgO, and 19% against 30% in AlCrN.", "Other dopants weren't checked, nor the effects of vacancies or strain.", "VASP's r²SCAN+rVV10 differs by 1% on 7 energies (of 339 meV per formula unit on average).", "In undoped crystals, on 33 energies (of 350 meV per formula unit on average), the differences from the RPA are 3% for r²SCAN+rVV10, 5% for r²SCAN, 9% for PBEsol, 6% for LDA and 4% for HSE06.", "A doped cell's stress-free phases are searched twice, the second time harder. So a lower form may remain.", "Another quasi-random arrangement of the dopants changed 36 energies between phases by 5% on average, and 27 meV per formula unit at most."], "energy_over_the_wurtzite_phase_meV_per_formula_unit": {"layered hexagonal (held flat)": {"r²SCAN+rVV10": 275.2, "r²SCAN": 251.9, "PBEsol": 278.1, "LDA": 311.7, "HSE06": 244.8, "methods_agree_on_the_sign": "yes"}, "zinc blende": {"r²SCAN+rVV10": 9.6, "r²SCAN": 10.3, "PBEsol": 8.9, "LDA": 7.6, "HSE06": 12.6, "methods_agree_on_the_sign": "yes"}}, "lowest_of_these": {"r²SCAN+rVV10": "wurtzite", "r²SCAN": "wurtzite", "PBEsol": "wurtzite", "LDA": "wurtzite", "HSE06": "wurtzite"}, "changes": {"from": "BeO, stress-free", "the layered hexagonal (held flat) phase's energy over the wurtzite phase's, in meV per formula unit": {"r²SCAN+rVV10": -15.4, "r²SCAN": -13.1, "PBEsol": -19.4, "LDA": -23.4, "HSE06": -14.6, "methods_agree_on_the_sign": "yes"}, "the zinc blende phase's energy over the wurtzite phase's, in meV per formula unit": {"r²SCAN+rVV10": -4.0, "r²SCAN": -3.9, "PBEsol": -4.5, "LDA": -4.7, "HSE06": -3.2, "methods_agree_on_the_sign": "yes"}, "the wurtzite phase's gap, in eV": {"r²SCAN+rVV10": -2.06, "r²SCAN": -2.05, "PBEsol": -1.85, "LDA": -1.99, "HSE06": -1.82, "methods_agree_on_the_sign": "yes"}, "the wurtzite phase's last filled and first empty levels, in eV": {"HSE06": [0.36, -1.45]}}, "phases": {"wurtzite": {"search": "PET-MAD relaxed 51 starts, of which 51 kept this phase, and r²SCAN+rVV10 refined 2.", "r²SCAN+rVV10": {"a_A": 2.735, "c_A": 4.435, "c_over_a": 1.621, "mean_u": 0.3781, "least_and_most_buckling_of_a_column_A": [0.42, 0.6], "volume_per_cation_site_A3": 14.37, "by_element": {"Be": {"coordination": 4.0, "bond_A": 1.653, "bader_charge_e": 1.76}, "Zn": {"coordination": 4.0, "bond_A": 1.893, "bader_charge_e": 1.29}, "O": {"coordination": 3.8, "bond_A": 1.659, "bader_charge_e": -1.72}}}, "r²SCAN": {"a_A": 2.74, "c_A": 4.442}, "PBEsol": {"a_A": 2.74, "c_A": 4.443}, "LDA": {"a_A": 2.712, "c_A": 4.4}, "gap_eV": {"r²SCAN+rVV10": 6.49, "r²SCAN": 6.51, "PBEsol": 5.67, "LDA": 5.95, "HSE06": 7.8}}, "layered hexagonal (held flat)": {"r²SCAN+rVV10": {"a_A": 2.738, "c_A": 5.124, "c_over_a": 1.871, "mean_u": 0.5, "least_and_most_buckling_of_a_column_A": [0.0, 0.0], "volume_per_cation_site_A3": 16.63, "by_element": {"Be": {"coordination": 3.0, "bond_A": 1.56, "bader_charge_e": 1.76}, "Zn": {"coordination": 3.1, "bond_A": 1.841, "bader_charge_e": 1.31}, "O": {"coordination": 2.8, "bond_A": 1.563, "bader_charge_e": -1.72}}}, "r²SCAN": {"a_A": 2.733, "c_A": 5.328}, "PBEsol": {"a_A": 2.752, "c_A": 4.999}, "LDA": {"a_A": 2.739, "c_A": 4.752}, "gap_eV": {"r²SCAN+rVV10": 5.87, "r²SCAN": 5.72, "PBEsol": 5.15, "LDA": 5.45, "HSE06": 7.07}, "last_filled_and_first_empty_levels'_shifts_from_the_wurtzite_phase_eV": {"HSE06": [-0.33, -1.06]}}, "rock salt": {"search": "PET-MAD relaxed 27 starts, of which 0 kept this phase, and r²SCAN+rVV10 refined 2.", "not_found": "In r²SCAN+rVV10 it distorted past our own limit of 0.40 Å rms. It ended 1.05 Å rms from that lattice's sites. That end lies at +590.0 meV per formula unit from the wurtzite phase."}, "zinc blende": {"search": "PET-MAD relaxed 51 starts, of which 51 kept this phase, and r²SCAN+rVV10 refined 2.", "r²SCAN+rVV10": {"a_A": 3.856, "volume_per_cation_site_A3": 14.33, "by_element": {"Be": {"coordination": 4.0, "bond_A": 1.651, "bader_charge_e": 1.76}, "Zn": {"coordination": 4.0, "bond_A": 1.893, "bader_charge_e": 1.28}, "O": {"coordination": 3.8, "bond_A": 1.657, "bader_charge_e": -1.72}}}, "r²SCAN": {"a_A": 3.862}, "PBEsol": {"a_A": 3.862}, "LDA": {"a_A": 3.823}, "gap_eV": {"r²SCAN+rVV10": 6.09, "r²SCAN": 6.1, "PBEsol": 5.31, "LDA": 5.55, "HSE06": 7.4}, "last_filled_and_first_empty_levels'_shifts_from_the_wurtzite_phase_eV": {"HSE06": [0.07, -0.33]}}}, "r²SCAN+rVV10_structure_of_the_wurtzite_phase": {"cell_A": [[8.206, 0.0, 0.0], [0.0, 9.476, 0.0], [0.0, 0.0, 8.871]], "fractional_positions": {"Be": "0.9990 0.0021 0.9994; 0.1650 0.2508 0.9997; 0.0011 0.1665 0.2486; 0.1594 0.4156 0.2466; 0.9940 0.9990 0.4989; 0.1602 0.2520 0.4981; 0.0000 0.1669 0.7486; 0.1593 0.4184 0.7557; 0.9981 0.5005 0.9997; 0.1644 0.7501 0.0010; 0.0031 0.6678 0.2485; 0.1603 0.9166 0.2454; 0.9937 0.4980 0.4993; 0.1595 0.7536 0.4987; 0.0008 0.6666 0.7496; 0.1620 0.9164 0.7567; 0.3321 0.0010 0.0015; 0.5002 0.2474 0.0062; 0.3304 0.1715 0.2463; 0.5064 0.4083 0.2479; 0.5069 0.2449 0.4938; 0.3310 0.1622 0.7548; 0.3305 0.5017 0.0085; 0.4960 0.7527 0.9967; 0.3283 0.6764 0.2474; 0.5010 0.9200 0.2450; 0.5047 0.7538 0.5059; 0.3264 0.6734 0.7559; 0.5012 0.9160 0.7567; 0.6684 0.0005 0.9988; 0.8339 0.2490 0.9983; 0.6700 0.1630 0.2485; 0.8367 0.4101 0.2494; 0.6745 0.9964 0.4982; 0.8340 0.2477 0.4984; 0.6684 0.1593 0.7478; 0.8387 0.4161 0.7504; 0.6691 0.4957 0.0028; 0.8386 0.7531 0.9960; 0.8387 0.9204 0.2477; 0.6789 0.4981 0.5036; 0.8359 0.7504 0.5060; 0.6717 0.6696 0.7518; 0.8355 0.9175 0.7503", "Zn": "0.3329 0.0007 0.4987; 0.4998 0.4117 0.7515; 0.3325 0.5022 0.4912; 0.6666 0.6683 0.2497", "O": "0.0003 0.0047 0.1854; 0.1644 0.2513 0.1848; 0.9988 0.1633 0.4381; 0.1409 0.4083 0.4294; 0.0003 0.0015 0.6885; 0.1675 0.2509 0.6889; 0.0000 0.1672 0.9362; 0.1644 0.4169 0.9435; 0.9969 0.5016 0.1859; 0.1640 0.7503 0.1861; 0.9978 0.6635 0.4388; 0.1418 0.9099 0.4291; 0.9993 0.4994 0.6887; 0.1631 0.7548 0.6886; 0.0008 0.6658 0.9360; 0.1638 0.9166 0.9435; 0.3303 0.0034 0.1924; 0.5014 0.2435 0.1900; 0.3312 0.1906 0.4289; 0.5267 0.4074 0.4357; 0.3301 0.9960 0.7128; 0.4993 0.2241 0.6786; 0.3330 0.1686 0.9418; 0.4972 0.4158 0.9645; 0.3327 0.5018 0.1988; 0.4798 0.7623 0.1775; 0.3338 0.6946 0.4320; 0.5243 0.9090 0.4298; 0.3092 0.5131 0.7044; 0.4984 0.7507 0.6943; 0.3306 0.6683 0.9418; 0.5015 0.9189 0.9410; 0.6697 0.9992 0.1850; 0.8361 0.2461 0.1872; 0.6713 0.1608 0.4357; 0.8348 0.4134 0.4373; 0.6689 0.9950 0.6882; 0.8324 0.2488 0.6872; 0.6663 0.1670 0.9370; 0.8340 0.4148 0.9371; 0.6719 0.4787 0.1840; 0.8553 0.7621 0.1797; 0.6687 0.6650 0.4626; 0.8345 0.9141 0.4377; 0.6883 0.5082 0.6873; 0.8375 0.7533 0.6927; 0.6673 0.6663 0.9428; 0.8342 0.9189 0.9363"}}, "run_times": ["one phase's search with PET-MAD, and its r²SCAN+rVV10 relaxations in our DFT code, 6 runs (96 atoms): 116 to 765 s each on 8 vCPUs (AMD EPYC 9755, Intel Xeon).", "one route's r²SCAN+rVV10 relaxations and elastic bands in our DFT code, with starts and steps from PET-MAD (96 atoms): 864 s on 8 vCPUs (AMD EPYC 9755).", "r²SCAN+rVV10 single points in our DFT code, with a search for lower electronic states and Bader charges (96 atoms): 352 s on 8 vCPUs (AMD EPYC 9755).", "the phases, bands and saddle relaxed again in r²SCAN, in our DFT code, with steps from PET-MAD (96 atoms): 649 s on 8 vCPUs (AMD EPYC 9755).", "r²SCAN single points in our DFT code, with a search for lower electronic states (96 atoms): 56 s on 8 vCPUs (AMD EPYC 9755).", "the phases, bands and saddle relaxed again in PBEsol, in our DFT code, with steps from PET-MAD (96 atoms): 442 s on 8 vCPUs (AMD EPYC 9755).", "PBEsol single points in our DFT code, with a search for lower electronic states (96 atoms): 46 s on 8 vCPUs (AMD EPYC 9755).", "the phases, bands and saddle relaxed again in LDA, in our DFT code, with steps from PET-MAD (96 atoms): 473 s on 8 vCPUs (AMD EPYC 9755).", "LDA single points in our DFT code, with a search for lower electronic states (96 atoms): 39 s on 8 vCPUs (AMD EPYC 9755).", "HSE06 single points in our DFT code, with a search for lower electronic states (96 atoms): 24 s on one H100."]}